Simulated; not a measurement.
{"property": "binding energies and charge levels of a defect pair", "host": "wurtzite GaN", "formula": "GaN", "space_group": "P6_3mc", "defect": "As on a site of N next to B on a site of Ga", "symbol": "As_N–B_Ga", "method": "The defects' values and the gaps are calculated by DFT, and not measured. The main ones are the hybrid HSE06's, with r²SCAN's beside them where those were obtained. The program is the DFT code, a plane-wave PAW code, at 420 eV, with one mean-value k-point in each supercell. In every functional the cell is held at r²SCAN's lattice, and the host's sites and the distances between them are r²SCAN's. At each charge r²SCAN relaxed many starts in the small cell (sites, bonds made or broken, spins and random moves), and the best of those in the main cell. HSE06 then relaxed the best few at the charges that might be stable, with further starts where a carrier might settle on one atom. Charged cells have Kumagai and Oba's correction (Phys. Rev. B 89, 195205), by our own code, with the static permittivity. Band edges are the perfect crystal's in the same functional, a hybrid's from a coarse mesh plus r²SCAN's change to a fine one, and they aren't shifted to the measured gap. As a check of the size, r²SCAN's lowest structures were relaxed again in the large cell. There is no spin–orbit coupling, dispersion term or vibrational energy. Each run's spin is collinear and fixed. Open shells with no net spin were tried only on dangling bonds in a covalent crystal, or where some moments had turned over by themselves. Holes on separate anions were mostly tried only with parallel spins, so their net spin is undecided.", "known_error": "Against 60 measured levels of pairs, most of them in Si and none a deep one in an oxide, this method's HSE06 missed by 0.09 eV on average and by at most 0.42, so close levels or spins may be in the wrong order, and 14 of the 60 came out metastable or at or beyond a band's edge. Against 18 measured binding energies HSE06 missed by 0.21 eV on average and by at most 0.74, nearly always binding too strongly. Other functionals' values weren't checked against measurements. Levels in wide-gap oxides and nitrides are probably less sure, since they move with the share of exact exchange. The large cell moved about 95% of r²SCAN's levels and bindings by 0.09 eV or less, though it tends to move a layered host's further. Searching 61 defects again, with three times the random moves, found a lower state in HSE06 for 5 of them, by 0.2 to 0.5 eV, and at 7 of 183 stable charges.", "definitions": "The two parts are nearest neighbours of their kinds of site, and an interstitial lies beside its partner or on an atom beside it. A binding energy is the separate parts' energy less the pair's, so it's positive where they attract. At a fixed charge the parts share it in the cheapest way that their counted states allow, which may leave a hole (h⁺) or an electron (e⁻) to the crystal. At a given Fermi level each has its own stable charge, and electrons come and go at that level. A neutral defect is the lowest of its neutral state and its charged ones with their carriers given to the crystal, at the band's edge or self-trapped. Each charge has the lowest sites, shape and spin that were found for it, so a level may join states on unlike sites. Levels are thermodynamic. Stable charges, structures and unlabelled values are HSE06's. A level at or just beyond an edge is of a localised state, and may lie inside the real gap, above all where HSE06's is too narrow. Another functional's values are for the same charges, from its own valence band, and may lie outside its own gap. They're left out where no such state was obtained in it, or its lowest isn't counted. A state isn't counted if a carrier has over 30% of its weight spread on the far half of the atoms, so shallow, hydrogen-like levels are missing, and such a donor or acceptor shows as charged across the gap. Nor is one in which the host breaks down at an extreme charge, by joining its anions with more holes than the parts bring or by further atoms leaving their sites, though most that have a milder charge's shape do count, as do most pairs with v_O at +2. Such states weren't searched in full. A state's energy is its cell's less the perfect cell's, with its electrons exchanged at the valence band's top and no reservoir for its atoms. Its nearest atoms are in Å from its middle. An atom's moment is the spin in its share of the cell, which can be a neighbour's dangling bond's. A small v is a vacancy.", "notes_with_values_in_HSE06_unless_they_name_another_method": ["Some of these results are doubtful; see the notes after them."], "band_gap_eV": {"HSE06": 3.2, "r2SCAN": 2.35}, "binding_energies": {"at_fixed_charge": [{"reaction": "As_N(+1) + B_Ga(+1) + 2 h⁺ → As_N–B_Ga(+4)", "binding_eV": {"HSE06": 2.08}}, {"reaction": "As_N(+1) + B_Ga(+1) → As_N–B_Ga(+2)", "binding_eV": {"HSE06": 1.63, "r2SCAN": 1.27, "r2SCAN_in_the_large_cell": 1.26}}, {"reaction": "As_N(+1) + B_Ga(0) → As_N–B_Ga(+1)", "binding_eV": {"HSE06": 1.19, "r2SCAN": 1.07, "r2SCAN_in_the_large_cell": 1.03}}, {"reaction": "As_N(0) + B_Ga(0) → As_N–B_Ga(0)", "binding_eV": {"HSE06": 0.96, "r2SCAN": 0.91, "r2SCAN_in_the_large_cell": 0.87}}], "by_fermi_level_in_HSE06": [{"fermi_level": "the valence band's top", "reaction": "As_N(+1) + B_Ga(+1) → As_N–B_Ga(+4) + 2 e⁻", "binding_eV": {"HSE06": 2.08}}, {"fermi_level": "mid-gap", "reaction": "As_N(0) + B_Ga(0) → As_N–B_Ga(0)", "binding_eV": {"HSE06": 0.96}}, {"fermi_level": "the conduction band's bottom", "reaction": "As_N(0) + B_Ga(0) → As_N–B_Ga(0)", "binding_eV": {"HSE06": 0.96}}], "between_neutral_defects_in_HSE06": {"binding_eV": {"HSE06": 0.96}, "with_their_carriers_in_the_crystal": []}, "further_apart_in_r2SCAN": {"charge": 0, "about": "Some pairings beyond nearest neighbours, on the nearest pair's kinds of site, each relaxed once at its spin, with no search. A negative energy means that it's bound more strongly.", "pairings": [{"sites_apart_Å": 3.23, "energy_above_the_nearest_pair_eV": {"r2SCAN": 1.46}}, {"sites_apart_Å": 3.73, "energy_above_the_nearest_pair_eV": {"r2SCAN": 1.1}}, {"sites_apart_Å": 3.74, "energy_above_the_nearest_pair_eV": {"r2SCAN": 0.99}}, {"sites_apart_Å": 3.74, "energy_above_the_nearest_pair_eV": {"r2SCAN": 1.02}}, {"sites_apart_Å": 4.54, "energy_above_the_nearest_pair_eV": {"r2SCAN": 0.75}}, {"sites_apart_Å": 4.54, "energy_above_the_nearest_pair_eV": {"r2SCAN": 0.76}}]}}, "stable_charges_in_HSE06": [4, 2, 1, 0], "charge_transition_levels": [{"transition": "(+4/+2)", "above_valence_band_eV": {"HSE06": 0.23, "r2SCAN": -0.39, "r2SCAN_in_the_large_cell": -0.38}, "below_conduction_band_in_HSE06_eV": 2.97}, {"transition": "(+2/+1)", "above_valence_band_eV": {"HSE06": 0.48, "r2SCAN": -0.22, "r2SCAN_in_the_large_cell": -0.22}, "below_conduction_band_in_HSE06_eV": 2.71}, {"transition": "(+1/0)", "above_valence_band_eV": {"HSE06": 0.63, "r2SCAN": 0.23, "r2SCAN_in_the_large_cell": 0.22}, "below_conduction_band_in_HSE06_eV": 2.57}], "levels_of_metastable_charges_between": [{"transition": "(+4/+3)", "above_valence_band_eV": {"HSE06": 0.67, "r2SCAN": -0.14}, "below_conduction_band_in_HSE06_eV": 2.52}], "parts_alone": {"As_N": {"stable_charges_in_HSE06": [1, 0], "charge_transition_levels": [{"transition": "(+1/0)", "above_valence_band_eV": {"HSE06": 0.4, "r2SCAN": 0.06, "r2SCAN_in_the_large_cell": 0.05}, "below_conduction_band_in_HSE06_eV": 2.79}]}, "B_Ga": {"stable_charges_in_HSE06": [1, 0], "charge_transition_levels": [{"transition": "(+1/0)", "above_valence_band_eV": {"HSE06": 0.04, "r2SCAN": -0.42, "r2SCAN_in_the_large_cell": -0.44}, "below_conduction_band_in_HSE06_eV": 3.15}]}}, "states": [{"method": "HSE06", "charge": 6, "stable_for_fermi_levels_eV": null, "net_spin_μB": 0, "structure": "One As lies between the sites, with 3 N at 1.83 to 1.97 Å, 1 B at 2.29 Å and 1 Ga at 2.70 Å. One B lies between the sites, with 2 N at 1.32 to 1.36 Å, 1 Ga at 2.26 Å and 1 As at 2.29 Å. A 4-fold site of N is empty, 1.57 Å from the As and 2.87 Å from the B. A 4-fold site of Ga is empty, 1.04 Å from the As and 1.28 Å from the B. The two empty sites are 1.95 Å apart. Those two atoms are 2.29 Å apart. Of the host's other atoms, these have drawn together: Ga–N from 3.23 to 2.29 Å. Of the host's other atoms, these have drawn apart: Ga–N from 1.95 to 2.89 Å and Ga–N from 1.95 to 2.86 Å.", "energy_eV": {"HSE06": -843.48}, "of_which_Kumagai_Oba_correction_eV": 5.507}, {"method": "HSE06", "charge": 5, "stable_for_fermi_levels_eV": null, "net_spin_μB": 1, "structure": "One As lies between the sites, with 2 N at 1.82 to 1.87 Å, 1 B at 2.08 Å and 1 Ga at 2.69 Å. One B lies 0.90 Å from a 4-fold site of Ga, with 2 N at 1.40 to 1.41 Å and 1 As at 2.08 Å. A 4-fold site of N is empty, 1.43 Å from the As and 2.53 Å from the B. Those two atoms are 2.08 Å apart. Of the host's other atoms, these have drawn together: Ga–N from 3.23 to 2.31 Å. Of the host's other atoms, these have drawn apart: Ga–N from 1.95 to 3.03 Å. Its largest moments, in μB, are 0.32 on As, 0.15 on N and 0.11 on B.", "energy_eV": {"HSE06": -843.822}, "of_which_Kumagai_Oba_correction_eV": 3.902}, {"method": "HSE06", "charge": 4, "stable_for_fermi_levels_eV": [0.0, 0.23], "net_spin_μB": 0, "structure": "One As lies between the sites, with 2 N at 1.88 to 1.90 Å, 1 B at 1.95 Å and 2 Ga at 2.63 to 2.72 Å. One B lies 0.80 Å from a 4-fold site of Ga, with 2 N at 1.45 to 1.46 Å and 1 As at 1.95 Å. A 4-fold site of N is empty, 1.36 Å from the As and 2.43 Å from the B. Those two atoms are 1.95 Å apart. Of the host's other atoms, these have drawn apart: Ga–N from 1.95 to 3.06 Å.", "energy_eV": {"HSE06": -844.694}, "of_which_Kumagai_Oba_correction_eV": 2.512, "nearest_atoms": ["As 0.40 -0.47 -0.48", "B 0.55 1.03 0.76", "N 0.66 2.25 -0.01", "N 0.63 0.59 2.15", "N 2.24 -0.77 -0.35", "N 0.56 0.24 -2.23", "Ga -0.87 -2.62 0.36", "Ga -2.86 0.54 0.46", "Ga 0.66 2.35 3.03", "Ga -1.01 -0.62 -2.92", "Ga -1.00 3.21 0.45", "Ga 2.38 -0.68 -2.32"], "next_state_found": {"method": "HSE06", "higher_by_eV": {"HSE06": 0.72}, "net_spin_μB": 0, "structure": "One B lies between the sites, with 2 N at 1.37 to 1.43 Å and 1 As at 1.94 Å. One As lies 0.91 Å from a 4-fold site of Ga, with 2 N at 1.86 to 2.03 Å, 1 B at 1.94 Å and 1 Ga at 2.58 Å. A 4-fold site of N is empty, 2.59 Å from the B and 1.49 Å from the As. Those two atoms are 1.94 Å apart. Of the host's other atoms, these have drawn apart: N–Ga from 1.95 to 2.83 Å."}}, {"method": "HSE06", "charge": 3, "stable_for_fermi_levels_eV": null, "net_spin_μB": 1, "structure": "One As lies 0.52 Å from a 4-fold site of N, with 1 N at 1.97 Å, 1 B at 2.21 Å and 3 Ga at 2.35 to 2.72 Å. One B lies 0.55 Å from a 4-fold site of Ga, with 3 N at 1.51 to 1.56 Å and 1 As at 2.21 Å. Those two atoms are 2.21 Å apart. Of the host's other atoms, these have drawn apart: Ga–N from 1.95 to 2.88 Å. Its largest moments, in μB, are 0.44 on As.", "energy_eV": {"HSE06": -844.02}, "of_which_Kumagai_Oba_correction_eV": 1.479}, {"method": "HSE06", "charge": 2, "stable_for_fermi_levels_eV": [0.23, 0.48], "net_spin_μB": 0, "structure": "One As lies 0.41 Å from a 4-fold site of N, with 1 N at 2.04 Å, 1 B at 2.16 Å and 3 Ga at 2.31 to 2.51 Å. One B lies 0.49 Å from a 4-fold site of Ga, with 3 N at 1.53 to 1.54 Å and 1 As at 2.16 Å. Those two atoms are 2.16 Å apart. Of the host's other atoms, these have drawn apart: Ga–N from 1.95 to 2.87 Å.", "energy_eV": {"HSE06": -844.241}, "of_which_Kumagai_Oba_correction_eV": 0.68, "nearest_atoms": ["As -0.73 -0.65 -0.47", "B 0.73 0.65 0.47", "N 0.54 1.99 -0.25", "N 0.54 0.43 1.98", "N 1.31 -0.52 -0.35", "Ga -1.12 -2.77 0.34", "Ga -1.13 -0.62 -2.75", "Ga -2.84 0.46 0.33"], "next_state_found": {"method": "HSE06", "higher_by_eV": {"HSE06": 0.26}, "net_spin_μB": 0, "structure": "One As lies 0.95 Å from a 4-fold site of N, with 1 B at 1.95 Å, 1 N at 2.00 Å and 2 Ga at 2.37 to 2.39 Å. One B lies 0.76 Å from a 4-fold site of Ga, with 2 N at 1.46 to 1.47 Å and 1 As at 1.95 Å. Those two atoms are 1.95 Å apart."}}, {"method": "HSE06", "charge": 1, "stable_for_fermi_levels_eV": [0.48, 0.63], "net_spin_μB": 1, "structure": "One As lies on a 4-fold site of N, with 1 B at 2.22 Å, 3 Ga at 2.30 to 2.31 Å and 3 N at 2.86 to 2.91 Å. One B lies 0.45 Å from a 4-fold site of Ga, with 3 N at 1.57 Å and 1 As at 2.22 Å. Those two atoms are 2.22 Å apart. Its largest moments, in μB, are 0.37 on As.", "energy_eV": {"HSE06": -843.758}, "of_which_Kumagai_Oba_correction_eV": 0.187, "nearest_atoms": ["As -0.90 -0.52 -0.39", "B 0.90 0.52 0.39", "N 0.62 1.91 -0.28", "N 1.96 -0.42 -0.28", "N 0.63 0.37 1.93", "Ga -1.03 -2.71 0.34", "Ga -2.86 0.46 0.34", "Ga -1.04 -0.60 -2.69"], "next_state_found": {"method": "HSE06", "higher_by_eV": {"HSE06": 0.16}, "net_spin_μB": 1, "structure": "One As lies on a 4-fold site of N, with 1 B at 2.23 Å, 3 Ga at 2.29 Å and 3 N at 2.89 Å. One B lies 0.45 Å from a 4-fold site of Ga, with 3 N at 1.57 Å and 1 As at 2.23 Å. Those two atoms are 2.23 Å apart. Its largest moments, in μB, are 0.37 on As."}}, {"method": "HSE06", "charge": 0, "stable_for_fermi_levels_eV": [0.63, 3.2], "net_spin_μB": 0, "structure": "One As lies on a 4-fold site of N, with 1 B at 2.02 Å, 3 Ga at 2.28 to 2.29 Å and 3 N at 2.87 to 2.89 Å. One B lies 0.31 Å from a 4-fold site of Ga, with 3 N at 1.63 to 1.65 Å and 1 As at 2.02 Å. Those two atoms are 2.02 Å apart.", "energy_eV": {"HSE06": -843.128}, "of_which_Kumagai_Oba_correction_eV": 0, "nearest_atoms": ["As -0.82 -0.47 -0.35", "B 0.82 0.47 0.35", "N 2.05 -0.40 -0.27", "N 0.67 1.97 -0.27", "N 0.66 0.38 1.98", "Ga -2.80 0.44 0.33", "Ga -1.02 -2.65 0.33", "Ga -1.02 -0.59 -2.62"], "next_state_found": {"method": "HSE06", "higher_by_eV": {"HSE06": 0.08}, "net_spin_μB": 0, "structure": "One B lies 0.31 Å from a 4-fold site of Ga, with 3 N at 1.63 Å and 1 As at 2.03 Å. One As lies on a 4-fold site of N, with 1 B at 2.03 Å, 3 Ga at 2.27 Å and 3 N at 2.88 Å. Those two atoms are 2.03 Å apart."}}], "search": {"charges_tried": [-2, -1, 0, 1, 2, 3, 4, 5, 6], "r2SCAN_relaxations_in_the_small_cell": 465, "r2SCAN_relaxations_in_the_main_cell": 56, "HSE06_relaxations": 31}, "host_crystal": {"lattice": "relaxed in r²SCAN", "primitive_cell_Å": ["3.1830 0.0000 0.0000", "-1.5915 2.7566 0.0000", "0.0000 0.0000 5.1833"], "atoms_Å": ["Ga 0.0000 1.8377 0.0001", "Ga 1.5915 0.9189 2.5917", "N 0.0000 1.8377 1.9530", "N 1.5915 0.9189 4.5447"], "static_permittivity_in_r2SCAN_xx_yy_zz": [9.6, 9.6, 10.6], "supercells": {"small": {"atoms": 72, "nearest_image_Å": 9.9}, "main": {"atoms": 156, "nearest_image_Å": 12.6, "matrix": [[3, -1, 1], [-2, -3, 2], [1, -2, -2]], "k_point": [0.23, 0.27, 0.25]}, "large": {"atoms": 312, "nearest_image_Å": 16.4}}}, "notes_on_the_results": {"notes_with_values_in_HSE06_unless_they_name_another_method": ["As_N–B_Ga(+4) has a charge correction of 2.5 eV, so its energy is less sure.", "As_N–B_Ga(+4) fits a point charge poorly, so its correction may be off by 0.2 eV, by a rough estimate."]}, "run_times": ["search of many r²SCAN relaxations, four at a time, in the small cell, 11 runs (72 atoms): 584 to 1,447 s each on 16 vCPUs (AMD EPYC).", "r²SCAN relaxation, in the main cell, 63 runs: 49 to 359 s each on 8 vCPUs (AMD EPYC, Intel Xeon).", "HSE06 band edges, in the primitive cell (4 atoms): 11 s on 32 vCPUs (AMD EPYC).", "r²SCAN band edges, in the primitive cell, 2 runs (4 atoms): 6 to 9 s each on 32 vCPUs (AMD EPYC).", "HSE06 relaxation, in the main cell, 32 runs: 6 to 30 s each on one H100.", "r²SCAN relaxation, in the large cell: 58 s on 32 vCPUs (AMD EPYC).", "r²SCAN relaxation, in the large cell, 4 runs: 6 to 10 s each on one H100."]}